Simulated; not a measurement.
{"formula": "ZrFe6Ge6", "space_group": "P6/mmm", "property": "surface energy and work function", "of": {"face": "(1 0 -1 1)", "termination": "2 Ge, with 3 Fe at 0.33 Å beneath it as cut"}, "method": {"name": "r²SCAN on a slab", "program": "dft", "known_error": "In our r²SCAN tests on four faces of Fe and Ni, work functions were 0.25 to 1.0 eV too low, and Fe's mean surface energy matched measurement; other magnets' are untested."}, "notes": ["The slab was started in the crystal's magnetic order, and no other was tried at the face.", "The surface stress is rough: in our test on one face of a metal, it went from 0.8 to 1.9 N/m with the mesh and the thickness.", "The moments are sizes, for each element's outermost atoms, however deep those lie. Each is within a sphere whose radius is about 0.4 of its atom's shortest bond, so a change in that bond at the face changes the value by that alone.", "The slab is bare and stoichiometric. A learned potential (PET-OMat) chose its cut and starting positions, from which r²SCAN relaxed it. A reconstruction may have been missed, and no other thickness was tried.", "The remaining notes are on the crystal's structure and ground state.", "r²SCAN can give a metal moments that are too large, or that the real one lacks, and can choose the wrong order."], "values": {"surface_energy_J_per_m2": 1.45, "work_function_eV": 4.6, "tensile_surface_stress_averaged_over_directions_N_per_m": 2.1, "outer_atoms_move_out_from_slab_middle_A": {"Ge": 0.0}, "moment_within_spheres_of_topmost_atoms_μB": {"Fe": 2.78}, "their_moment_within_spheres_in_the_crystal_μB": {"Fe": 2.54}}, "structure": {"cell": {"a": 5.071, "c": 8.113}, "sites": [["Zr", "1a", 0, 0, 0], ["Fe", "6i", 0.5, 0, 0.2504], ["Ge", "2c", "1/3", "2/3", 0], ["Ge", "2d", "1/3", "2/3", 0.5], ["Ge", "2e", 0, 0, 0.339]], "relaxed_in": "r²SCAN", "starting_structure": "a calculated one from the Materials Project", "slab": {"atoms": 39, "thickness_A": 11.6, "surface_cell": {"a": 5.07, "b": 9.57, "gamma": 74.6}}}, "ground_state": {"method": "r²SCAN", "program": "dft", "energy_above_hull_meV_per_atom": 0, "magnetic_order": "antiferromagnetic"}, "notes_on_the_results": {"notes": ["The cut breaks 21.4 Fe–Ge (2.50 to 2.64 Å), 8.5 Fe–Fe (2.54 Å), 8.5 Zr–Fe (3.25 Å), 4.3 Zr–Ge (2.93 Å) and 2.1 Ge–Ge (2.61 Å) bonds per nm², for the two new faces together."]}, "run_times": {"this_property": ["The learned potential PET-OMat, first guess at the structure, which DFT may not use (13 atoms): 6 s on 4 vCPUs (AMD EPYC).", "The learned potential PET-OMat, screening and relaxations of candidate slabs, 3 runs (at most 96 atoms): from 63 s (1 face) to 2.5 min (12 faces) on 16 vCPUs, summing to 5.1 min.", "r²SCAN relaxation in a fixed cell (26 atoms, 64 k-points, spin-polarised, cell with vacuum, 4 steps): 87 s on 4 vCPUs (AMD EPYC 9R45).", "r²SCAN relaxation in a fixed cell, 3 runs (spin-polarised, cell with vacuum): from 2.1 min (52 atoms, 40 k-points, 5 steps) to 3.3 min (39 atoms, 32 k-points, 6 steps) on 16 vCPUs (AMD EPYC), summing to 8.1 min.", "r²SCAN single point, 3 runs (spin-polarised): from 43 s (13 atoms, 968 k-points) to 8.7 min (13 atoms, 1,155 k-points) on 4 vCPUs, summing to 12 min.", "r²SCAN single point, 5 runs (spin-polarised): from 89 s (26 atoms, 616 k-points) to 4.3 min (52 atoms, 77 k-points, cell with vacuum) on 16 vCPUs, summing to 13 min.", "Together these used 8.0 vCPU-hours.", "These runs were for 4 cuts of its faces together."]}}